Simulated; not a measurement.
{"formula": "Ba4BiSn3O12", "space_group": "Im-3m", "property": "electric field gradients and quadrupole couplings", "method": {"name": "r²SCAN", "program": "dft", "known_error": "In our tests on 74 crystals, 83 quadrupole couplings of various elements lay typically 10% from the measured ones, and within 25% four times in five, though small ones can be far off."}, "notes": ["The gradients are for atoms at rest. Vzz is the tensor's principal value of largest size. A coupling is the size of eQVzz/h, for the isotope's tabulated quadrupole moment Q (Stone, IAEA, INDC(NDS)-0833, 2021). A site's number counts its element's sites in the structure's order.", "Spin–orbit coupling is left out, which can move the gradients at and beside Bi and Sn. In our tests it moved some heavy elements' by next to nothing, and Bi's in Bi₂Se₃ by over half."], "caution": "Some of these results are doubtful; see the notes after them.", "values": {"sites": {"Ba": {"Vzz_1e21_V_per_m2": 3.22, "asymmetry": 0.0, "isotope": "137Ba", "quadrupole_coupling_size_MHz": 18.4, "highest_NQR_line_MHz": 9.18}, "Bi": {"Vzz_1e21_V_per_m2": 0.0}, "Sn": {"Vzz_1e21_V_per_m2": -4.71, "asymmetry": 0.0}, "O1": {"Vzz_1e21_V_per_m2": 10.5, "asymmetry": 0.0, "Vzz_axis": "along ⟨100⟩ (towards a neighbouring Sn)", "isotope": "17O", "quadrupole_coupling_size_MHz": 6.52, "highest_NQR_line_MHz": 1.96}, "O2": {"Vzz_1e21_V_per_m2": 11.3, "asymmetry": 0.0, "Vzz_axis": "along ⟨100⟩ (along its bonds to Bi and Sn)", "isotope": "17O", "quadrupole_coupling_size_MHz": 7.0, "highest_NQR_line_MHz": 2.1}}}, "structure": {"cell": {"a": 8.395}, "sites": [["Ba", "8c", 0.25, 0.25, 0.25], ["Bi", "2a", 0, 0, 0], ["Sn", "6b", 0, 0.5, 0.5], ["O", "12d", 0.25, 0, 0.5], ["O", "12e", 0.2578, 0, 0]], "relaxed_in": "r²SCAN", "starting_structure": "a calculated one from the Alexandria database"}, "ground_state": {"method": "r²SCAN", "program": "dft", "energy_above_hull_meV_per_atom": 27, "magnetic_order": "none"}, "notes_on_the_results": {"notes": ["By Löwdin's projections, O1's p orbital along the axis of Vzz holds 1.51 electrons, and the two across it 1.78 each on average; O2's p orbital along the axis of Vzz holds 1.48 electrons, and the two across it 1.78 each on average. These counts move charge from anions to cations, so they compare only between sites with like neighbours, and to about 0.03 electron. In our tests such counts followed large changes of a gradient, but not always those of about 10%.", "At Ba and Sn, a coarser mesh of k-points may change the gradient by up to a quarter, or by 0.04 × 10²¹ V/m² where it is small.", "The remaining notes are on the crystal's structure and ground state.", "The ground state's Fermi level lies about 0.8 eV below a gap of about 2.0 eV, with 1 hole between them for every 20 atoms.", "By the formula's charges, its Bi has a partly filled s shell, so in the real crystal those ions may split into two valences and open a gap. In our tests BaBiO₃, SrBiO₃ and BiO₂ were metals with one Bi site, but had gaps in lower forms with two."]}, "run_times": {"this_property": ["r²SCAN single point with electric field gradients (20 atoms, 9×9×9 k-mesh): 9 s on 16 vCPUs (AMD EPYC).", "r²SCAN single point with electric field gradients (20 atoms, 7×7×7 k-mesh): 17 s on 4 vCPUs (AMD EPYC).", "r²SCAN single point (20 atoms, 7×7×7 k-mesh): 27 s on 4 vCPUs (AMD EPYC).", "Together these used 5.3 vCPU-minutes."]}}